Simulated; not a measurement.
{"formula": "RbK3Np2Se6", "space_group": "C2/m", "property": "band gap", "method": {"name": "HSE06, without phonons or spin–orbit coupling", "program": "dft", "known_error": "We have no test on such magnets, and in our tests on four magnetic dioxides of actinides HSE06 missed the measured gap by 0.3 eV on average."}, "notes": ["Whether the gap is direct is judged in the zone of the magnetic cell, which is twice as large as the crystal's primitive cell and folds its bands.", "Spin–orbit coupling, which is left out, splits a partly filled f shell, and may change this gap markedly.", "The remaining notes are on the crystal's structure and ground state.", "A partly filled 5f shell has several states in r²SCAN, and a calculation can end in one that is up to 0.1 eV per atom above the lowest, with another gap and another ranking of the magnetic orders.", "The ground state's moments on neptunium are the spins alone, without the orbital moments that spin–orbit coupling brings. The real moments on neptunium, and their order, may be quite different, or they may vanish.", "r²SCAN puts the filled 5f levels of neptunium too high and the empty ones too low, so the real gap may be much wider than r²SCAN's.", "r²SCAN+rVV10 can choose the wrong magnetic order, or give one to a crystal that really has none."], "caution": "The crystal's structure or ground state is in some doubt; see the notes after the results.", "structure": {"cell": {"a": 19.48, "b": 4.313, "c": 9.263, "beta": 104.09}, "sites": [["Rb", "2a", 0, 0, 0], ["K", "2c", 0, 0, 0.5], ["K", "4i", 0.3459, 0, 0.1636], ["Np", "4i", 0.3308, 0, 0.6641], ["Se", "4i", 0.1771, 0, 0.1362], ["Se", "4i", 0.1779, 0, 0.5563], ["Se", "4i", 0.4724, 0, 0.7249]], "relaxed_in": "r²SCAN+rVV10", "starting_structure": "a calculated one from the Alexandria database"}, "values": {"band_gap_eV": 1.76, "gap_type": "direct", "least_direct_gap_eV": 1.76, "band_gap_with_spin_orbit_eV": null}, "ground_state": {"method": "r²SCAN+rVV10", "program": "dft", "energy_above_hull_meV_per_atom": 46, "band_gap_eV": 0.9, "band_gap_with_spin_orbit_eV": 0.77, "magnetic_order": "antiferromagnetic"}, "notes_on_the_results": {"notes": ["HSE06 with spin–orbit coupling isn't set up here for magnets. The change that the coupling makes in r²SCAN+rVV10 would leave a gap of 1.62 eV, but what it does to this partly filled shell there needn't hold in HSE06.", "The remaining notes are on the crystal's structure and ground state.", "The ground state's band edges weren't searched for again with spin–orbit coupling, so its gap with that may be too wide."]}, "run_times": {"this_property": ["HSE06 single point with band energies, with its SCF unconverged (24 atoms, 12 k-points, bands at 6 k-points, spin-polarised): 1.9 min on 32 vCPUs (AMD EPYC).", "HSE06 single point with band energies, 2 runs (24 atoms, 12 k-points, bands at 6 k-points, spin-polarised): 15 to 24 min each on 32 vCPUs (AMD EPYC).", "PBEsol+U single point, 2 runs (24 atoms, 6 k-points, spin-polarised): 18 s to 4.2 min each on 4 vCPUs (AMD EPYC).", "PBEsol+U search for the lowest filling of the orbitals (24 atoms, 6 k-points, spin-polarised, light settings): 9.1 min on 4 vCPUs (AMD EPYC).", "Together these used 22 vCPU-hours."]}}